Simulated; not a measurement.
{"formula": "AgPd2F11", "space_group": "Ibam", "property": "one free layer's structure and bands, and the energy to peel it off the crystal", "method": {"name": "r²SCAN+rVV10, with HSE06 for the gap that is marked so", "program": "dft", "known_error": "In our tests its exfoliation energies lay within the wide scatter of measurements for three crystals and 35% under the one measurement for a fourth, the gaps of 11 monolayers were on average a fifth narrower than tunnelling spectra give on a substrate (which itself narrows them), and the ionisation energies of three dichalcogenides were within 0.15 eV of the usual values on a substrate, so that with the narrow gaps their affinities came out 0.4 to 0.6 eV too large, while wide-gap BN's ionisation energy was 1.5 eV too small. Those tests were all without HSE06."}, "notes": ["X lies along the layer's a, and Y along its b.", "The layer's values leave out spin–orbit coupling.", "The shortest contact between the crystal's layers is F–F.", "The layer was relaxed with about 14 Å of vacuum between its images, keeping its symmetry, and wasn't tested for distortions or unstable vibrations. Its cell is converged to about 0.3% by its stress, with any steps made between relaxations in fixed cells.", "The space group and the ground state are the bulk crystal's, as are the sizes of the errors in the later notes, though their warnings about the method hold for the layer too."], "caution": "Some of these results are doubtful; see the notes after them.", "values": {"exfoliation_energy_meV_per_Å2": 11.9, "exfoliation_energy_meV_per_atom": 35, "layer_band_gap_eV": 0.42, "layer_gap_is_direct": null, "layer_least_direct_gap_eV": 0.43, "layer_least_direct_gap_at": "Γ", "layer_band_gap_hse06_eV": 1.22, "layer_ionisation_energy_eV": 9.68, "layer_electron_affinity_eV": 9.26, "layer_magnetic_order": "none", "layer_thickness_between_outermost_nuclei_Å": 4.15, "layer_strain_when_freed_percent": {"least": -3.2, "greatest": 2.8}, "layer_spacing_in_the_crystal_Å": 5.1, "shortest_contact_between_layers_Å": 2.59}, "structure": {"free_layer": {"layer_group_in_its_standard_setting": "pmaa", "cell": {"a": 7.658, "b": 10.787, "gamma": 90.0}, "columns": ["element", "x", "y", "height_Å"], "atoms": [["Ag", 0.0, 0.25, 0.0], ["Ag", 0.0, 0.75, 0.0], ["Pd", 0.2761, 0.0, -0.995], ["Pd", 0.7239, 0.5, -0.995], ["Pd", 0.2761, 0.5, 0.995], ["Pd", 0.7239, 0.0, 0.995], ["F", 0.3597, 0.125, -2.075], ["F", 0.3597, 0.875, -2.075], ["F", 0.6403, 0.375, -2.075], ["F", 0.6403, 0.625, -2.075], ["F", 0.0616, 0.0, -1.841], ["F", 0.9384, 0.5, -1.841], ["F", 0.1926, 0.3728, -0.261], ["F", 0.1926, 0.6272, -0.261], ["F", 0.8074, 0.1272, -0.261], ["F", 0.8074, 0.8728, -0.261], ["F", 0.5, 0.0, 0.0], ["F", 0.5, 0.5, 0.0], ["F", 0.1926, 0.1272, 0.261], ["F", 0.1926, 0.8728, 0.261], ["F", 0.8074, 0.3728, 0.261], ["F", 0.8074, 0.6272, 0.261], ["F", 0.0616, 0.5, 1.841], ["F", 0.9384, 0.0, 1.841], ["F", 0.3597, 0.375, 2.075], ["F", 0.3597, 0.625, 2.075], ["F", 0.6403, 0.125, 2.075], ["F", 0.6403, 0.875, 2.075]], "relaxed_in": "r²SCAN+rVV10"}, "bulk_crystal": {"cell": {"a": 7.914, "b": 10.209, "c": 10.497}, "sites": [["Ag", "4a", 0, 0, 0.25], ["Pd", "8j", 0.2226, 0.4102, 0], ["F", "4d", 0.5, 0, 0], ["F", "8j", 0.0683, 0.8312, 0], ["F", "16k", 0.1475, 0.3036, 0.131], ["F", "16k", 0.1943, 0.0316, 0.1289]], "relaxed_in": "r²SCAN+rVV10", "starting_structure": "a calculated one from the Alexandria database"}}, "ground_state": {"method": "r²SCAN+rVV10", "program": "dft", "energy_above_hull_meV_per_atom": 71, "magnetic_order": "none"}, "notes_on_the_results": {"notes": ["The layer's gap comes out indirect, with its valence top at Γ and its conduction bottom at X, but by under 0.1 eV, too little for the method to settle.", "In HSE06, by the DFT code, at the same positions and without spin–orbit coupling, the layer's gap is 1.22 eV, direct or nearly so. The crystal's gap in HSE06 is 0.99 eV.", "The remaining notes are on the crystal's structure and ground state.", "In r²SCAN+rVV10, a gap as narrow as this crystal's is often half the real one, or less."]}, "run_times": {"this_property": ["r²SCAN+rVV10 single point, 11 runs (28 atoms): from 12 s (12 k-points, cell with vacuum) to 27 s (96 k-points) on 16 vCPUs (AMD EPYC), summing to 3.2 min.", "r²SCAN+rVV10 relaxation in a fixed cell, 5 runs (28 atoms, 12 k-points, cell with vacuum): from 21 s (5 steps) to 32 s (6 steps) on 16 vCPUs (AMD EPYC), summing to 2.1 min.", "r²SCAN+rVV10 single point with band energies, 2 runs (28 atoms, 12 k-points, cell with vacuum): 31 s (bands at 39 k-points) and 63 s (bands at 80 k-points) on 16 vCPUs (AMD EPYC).", "HSE06 single point with band energies (28 atoms, 4 k-points, bands at 1 k-point, cell with vacuum): 39 s on 32 vCPUs (AMD EPYC).", "HSE06 single point with band energies, 2 runs (28 atoms, 45 k-points): 55 s (bands at 3 k-points) and 59 s (bands at 6 k-points) on 16 vCPUs (AMD EPYC).", "HSE06 single point (28 atoms, 45 k-points): 44 s on 16 vCPUs (AMD EPYC).", "Together these used 2.9 vCPU-hours."]}}